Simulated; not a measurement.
{"formula": "AuOsBr6", "space_group": "C2/m", "property": "relaxed structure and formation energy", "method": {"name": "r²SCAN+rVV10", "program": "dft", "known_error": "On crystals of molecules or chains in our tests, it missed measured formation enthalpies by 0.07 eV per atom and volumes by 3% on average. Its competing phases and elements may have used any of our builds. Put on one zero, their energies agreed within 0.13 meV per atom in nine of ten, but about one magnetic run in fifty ended in another state."}, "notes": ["The values with spin–orbit coupling rest on a further run, with no atom moved and the spins started along c. All the others leave it out.", "The hull is built from a list of measured and predicted phases of these elements, in the same method. Most of those were relaxed by a learned potential and then loosely by DFT, which in a few left the potential's cell as it was.", "In our tests the cohesive energies of 22 transition metals missed by 0.4 eV per atom on average, and a compound carries its elements' errors in proportion.", "A label such as Br1 counts that element's sites, in the structure's order.", "The formation energy is relative to fcc Au, hcp Os and solid Br₂.", "Our list of phases has no other structure of this formula, so none was compared.", "Its gap is called direct or indirect in the zone of the magnetic cell, which is 4 times as large as the crystal's primitive cell and folds its bands.", "Without a U, the gap in r²SCAN+rVV10 of a compound with moments on an open d shell can be several times too narrow.", "The magnetic orders were compared without spin–orbit coupling, which is strong on Os, and can change which is lowest.", "r²SCAN+rVV10 can choose the wrong magnetic order, or give one to a crystal that really has none."], "caution": "Some of these results are doubtful; see the notes after them.", "values": {"formation_energy_eV_per_atom": -0.175, "energy_above_hull_meV_per_atom": 18, "cohesive_energy_eV_per_atom": 2.84, "band_gap_eV": 0.48, "gap_is_direct": false, "least_direct_gap_eV": 0.51, "density_g_per_cm3": 6.31, "volume_Å3_per_atom": 28.49, "magnetic_order": "antiferromagnetic", "kind_of_order_is_decided_in_this_method": true, "net_moment_μB_per_formula_unit": 0.0, "formation_energy_with_spin_orbit_eV_per_atom": -0.171, "band_gap_with_spin_orbit_eV": 0.43, "dimensions_of_bonding": 1, "is_polar": false, "nearest_neighbours_Å": {"Os–Br": 2.43, "Au–Br": 2.58}, "neighbours": {"Au": "6 Br (4 at 2.58 and 2 at 3.25 Å) [AuBr₄ square, angles 84 to 96°]", "Os": "6 Br (2 at 2.43 and 4 at 2.51 Å) [OsBr₆ octahedron]", "Br1": "1 Os at 2.43 Å and 1 Au at 3.25 Å (Os–Br–Au 180°)", "Br2": "1 Os at 2.51 Å and 1 Au at 2.58 Å (Os–Br–Au 94°)"}, "shortest_distances_of_other_pairs_Å": {"Au–Os": 3.73}, "lowest_mixture_of_other_formulas": [{"formula": "OsBr4", "space_group": "Cmmm", "share_of_atoms": 0.625, "formation_energy_eV_per_atom": -0.218, "structure_is_by_analogy": true}, {"formula": "AuBr3", "space_group": "P2_1/c", "share_of_atoms": 0.333, "formation_energy_eV_per_atom": -0.172, "structure_is_from": "the Materials Project"}, {"formula": "Au", "share_of_atoms": 0.042}], "energy_above_that_mixture_meV_per_atom": 18}, "structure": {"cell": {"a": 6.825, "b": 10.77, "c": 6.763, "beta": 113.48}, "sites": [["Au", "2a", 0, 0, 0], ["Os", "2d", 0, 0.5, 0.5], ["Br", "4i", 0.2855, 0, 0.7127], ["Br", "8j", 0.2419, 0.3394, 0.7458]], "relaxed_in": "r²SCAN+rVV10", "before_relaxation": {"source": "a calculated one from the Alexandria database", "space_group": "C2/m", "cell": {"a": 7.46, "b": 11.421, "c": 7.453, "beta": 118.84}, "sites": [["Au", "2a", 0, 0, 0], ["Os", "2d", 0, 0.5, 0.5], ["Br", "4i", 0.3098, 0, 0.6896], ["Br", "8j", 0.2428, 0.349, 0.7431]]}}, "notes_on_the_results": {"notes": ["DFT reaches this structure both by itself and after a learned potential has taken the relaxation's first steps. No distortion of lower symmetry was looked for, except any that an order of spins or orbitals brings, so the crystal may be unstable against one.", "Through its 6 Br, Au shares edges with 2 Os, and corners with 2 Os. Through its 6 Br, Os shares edges with 2 Au, and corners with 2 Au.", "The strongest bonds, judged by their lengths, form chains, and the shortest contact between those is Au–Br at 3.25 Å.", "In its magnetic order, a distortion shifts atoms by up to 0.02 Å, which is averaged out in the structure that is given.", "Spin–orbit coupling changes the gap by at most a third, and on average narrows the direct gaps by under a third of the least one, so the bands are taken not to be inverted by it. Its band edges weren't searched for again with spin–orbit coupling, so its gap with that may be too wide."]}, "run_times": {"relaxation_and_ground_state": ["The learned potential PET-MAD, first guess at the structure, which DFT may not use (8 atoms): 13 s on 4 vCPUs (Intel Xeon).", "r²SCAN+rVV10 single point, 3 runs (8 atoms): from 8 s (45 k-points, spin-polarised) to 9 s (36 k-points, spin-polarised) on 4 vCPUs, summing to 25 s.", "r²SCAN+rVV10 single point, 26 runs (spin-polarised, light settings): from 5 s (8 atoms, 144 k-points) to 46 s (32 atoms, 48 k-points) on 16 vCPUs, summing to 6.2 min.", "r²SCAN+rVV10 relaxation, 8 runs (spin-polarised): from 9 s (8 atoms, 63 k-points, 6 steps) to 95 s (32 atoms, 36 k-points, 6 steps) on 16 vCPUs, summing to 6.9 min.", "r²SCAN+rVV10 single point (16 atoms, 72 k-points, spin-polarised, light settings): 76 s on 16 vCPUs (Intel Xeon).", "r²SCAN+rVV10 single point with band energies, 4 runs (32 atoms, spin-polarised): from 33 s (18 k-points, bands at 17 k-points) to 3.7 min (72 k-points, bands at 114 k-points) on 16 vCPUs (Intel Xeon), summing to 7.7 min.", "r²SCAN+rVV10+SOC single point with band energies (32 atoms, 18 k-points, bands at 17 k-points): 2.2 min on 16 vCPUs (Intel Xeon).", "Together these used 6.5 vCPU-hours."]}}